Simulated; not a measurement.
{"formula": "InSbS4", "space_group": "Imma", "property": "surface energy and band edges", "of": {"face": "(1 0 0)", "terminations": ["SbS (out of SbS2), with InS2 at 1.82 Å beneath it as cut", "S (out of SbS2), with InS2 at 1.81 Å beneath it as cut"]}, "method": {"name": "r²SCAN on a slab", "program": "dft"}, "notes": ["The cut shares one plane's atoms unevenly between the two sides, and a face that ends in a whole plane can have very different values.", "The cut breaks 7.6 Sb–S (2.49 to 2.56 Å) bonds per nm², for the two new faces together.", "The slab's two sides differ, so its energy and stress are their means, and any pair of numbers is in the order of the terminations.", "The slab is bare and stoichiometric. A learned potential (PET-OMat) chose its cut.", "The values leave out spin–orbit coupling."], "caution": "Some of these results are doubtful; see the notes after them.", "structure": {"cell": {"a": 7.284, "b": 7.559, "c": 10.475}, "sites": [["In", "4a", 0, 0, 0], ["Sb", "4c", 0.25, 0.25, 0.25], ["S", "8h", 0, 0.0116, 0.2543], ["S", "8i", 0.249, 0.25, 0.0126]], "relaxed_in": "r²SCAN", "starting_structure": "a calculated one from the Alexandria database", "slab": {"atoms": 60, "thickness_A": 18.2, "surface_cell": {"a": 7.56, "b": 10.47, "gamma": 90.0}}}, "values": {"mean_surface_energy_J_per_m2": null, "ionisation_energy_eV": null, "electron_affinity_eV": null}, "ground_state": {"method": "r²SCAN", "program": "dft", "energy_above_hull_meV_per_atom": 73, "magnetic_order": "none"}, "notes_on_the_results": {"notes": ["As cut, the slab seems to have an electric field inside, from a polar cut or from charge that passes between its sides, and it wasn't relaxed. Another termination of this face needn't have one. Such a field tilts a slab's levels, and makes its energy depend on its thickness. So its figures are unreliable, and none is given as a value.", "The remaining notes are on the crystal's structure and ground state.", "In r²SCAN, a gap as narrow as this crystal's is often half the real one, or less."], "on_the_method": {"known_error": "None applies, since it gives no value."}}, "run_times": {"this_property": ["The learned potential PET-OMat, first guess at the structure, which DFT may not use (12 atoms): 8 s on 4 vCPUs (Intel Xeon).", "The learned potential PET-OMat, screening and relaxations of candidate slabs, 3 runs (at most 128 atoms): from 67 s (1 face) to 9.5 min (12 faces) on 16 vCPUs, summing to 13 min.", "r²SCAN single point, 13 runs: from 11 s (24 atoms, 72 k-points) to 1.8 min (60 atoms, 48 k-points, cell with vacuum) on 16 vCPUs, summing to 6.6 min.", "r²SCAN single point, 4 runs: from 19 s (12 atoms, 96 k-points) to 52 s (36 atoms, 6 k-points, cell with vacuum) on 4 vCPUs (Intel Xeon), summing to 2.0 min.", "r²SCAN relaxation in a fixed cell, 5 runs (cell with vacuum): from 38 s (36 atoms, 9 k-points, 11 steps) to 86 s (60 atoms, 12 k-points, 6 steps) on 16 vCPUs, summing to 5.0 min.", "r²SCAN single point with band energies, 2 runs (12 k-points, cell with vacuum): 65 s (72 atoms, bands at 17 k-points) and 67 s (60 atoms, bands at 14 k-points) on 16 vCPUs (AMD EPYC).", "r²SCAN single point with band energies (12 atoms, 4×4×4 k-mesh, bands at 1 k-point): 13 s on 4 vCPUs (Intel Xeon).", "HSE06 single point (12 atoms, 4×4×4 k-mesh): 21 s on 16 vCPUs (AMD EPYC).", "HSE06 single point with band energies (12 atoms, 4×4×4 k-mesh, bands at 4 k-points): 33 s on 16 vCPUs (AMD EPYC).", "HSE06 single point, 2 runs (6 k-points, cell with vacuum): 2.0 min (36 atoms) and 3.7 min (48 atoms) on 16 vCPUs.", "Together these used 9.1 vCPU-hours.", "These runs were for 5 cuts of its faces together."]}}